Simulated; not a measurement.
{"formula": "Cs2Ba3(P2O7)2", "space_group": "P2_12_12_1", "property": "the gap in a hybrid made for molecules, with unscreened exchange at long range", "method": {"name": "a long-range corrected hybrid, starting from the crystal as relaxed in r²SCAN", "program": "dft", "settings": {"hybrid": "CAM-B3LYP"}, "run_in": "CAM-B3LYP", "as_run": ["The DFT code calculated the crystal as relaxed in r²SCAN, with no atom moved, in CAM-B3LYP, which has 19% exact exchange at short range and 65% at long range, with parameters fitted to molecules."], "in_general": "CAM-B3LYP (Yanai et al., 2004) and LC-ωPBE (Vydrov and Scuseria, 2006) lack a crystal's screening. Spin–orbit coupling and zero-point motion are left out. Allowing for those, in our tests CAM-B3LYP's gaps were 1 to 3 eV too wide in semiconductors and main-group oxides, and LC-ωPBE's 4 to 5, reaching 5 and 7 with partly filled d shells. CAM-B3LYP was within about 1 eV in alkali halides and alkaline-earth fluorides. The DFT code gives the levels and the moments. Our own scripts find the band edges, taking levels between the k-mesh's points from a like hybrid of shorter range."}, "notes": ["The DFT code calculated the crystal as relaxed in r²SCAN, with no atom moved, in CAM-B3LYP, which has 19% exact exchange at short range and 65% at long range, with parameters fitted to molecules."], "values": {"band_gap_by_CAM-B3LYP_in_eV": 9.67}, "structure": {"cell": {"a": 9.017, "b": 9.641, "c": 18.807}, "sites": [["Cs", "4a", 0.0825, 0.1936, 0.127], ["Cs", "4a", 0.2288, 0.6663, 0.8285], ["Ba", "4a", 0.0644, 0.0309, 0.508], ["Ba", "4a", 0.0842, 0.1464, 0.8854], ["Ba", "4a", 0.2501, 0.6671, 0.1631], ["P", "4a", 0.0197, 0.8731, 0.0109], ["P", "4a", 0.1058, 0.9564, 0.714], ["P", "4a", 0.1195, 0.9558, 0.2951], ["P", "4a", 0.2153, 0.5902, 0.4936], ["O", "4a", 0.0034, 0.4832, 0.7254], ["O", "4a", 0.0318, 0.3076, 0.5585], ["O", "4a", 0.0361, 0.4877, 0.2299], ["O", "4a", 0.0463, 0.7649, 0.0681], ["O", "4a", 0.0886, 0.8145, 0.6809], ["O", "4a", 0.1139, 0.0735, 0.6598], ["O", "4a", 0.1162, 0.7156, 0.5045], ["O", "4a", 0.1173, 0.4655, 0.458], ["O", "4a", 0.1475, 0.9936, 0.3728], ["O", "4a", 0.1451, 0.9767, 0.0012], ["O", "4a", 0.1661, 0.3898, 0.9369], ["O", "4a", 0.1761, 0.8095, 0.2803], ["O", "4a", 0.2202, 0.4657, 0.0626], ["O", "4a", 0.2284, 0.0584, 0.2499]], "relaxed_in": "r²SCAN", "starting_structure": "a measured one from the Crystallography Open Database"}, "notes_on_the_results": {"notes": ["Band gap (CAM-B3LYP): 9.67 eV, direct, at Γ. The valence bands are as high at the zone-boundary point k = (0, 0, 0.5), to within 0.01 eV. r²SCAN's own gap is 5.53 eV, and direct. Here k is in the reciprocal axes of the conventional cell."]}, "run_times": {"this_calculation": ["CAM-B3LYP single point (92 atoms, 4 k-points): 11 min on 32 vCPUs (Intel Xeon).", "The DFT code, double-range-separated hybrid single point with band energies (92 atoms, 4 k-points, bands at 1 k-point): 79 min on 32 vCPUs (Intel Xeon).", "Together these used 48 vCPU-hours."]}}